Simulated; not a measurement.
{"formula": "LuWO4", "space_group": "P2/c", "property": "electric field gradients and quadrupole couplings", "method": {"name": "r²SCAN+U (U = 3 eV on W)", "program": "dft", "known_error": "In our tests on 74 crystals, none a known magnet or with a U, 83 quadrupole couplings lay typically 10% from the measured ones, but small ones can be far off, and in four salts with nearly degenerate d orbitals Fe's Mössbauer splittings were mostly 1.6 to 3 times too large."}, "notes": ["The gradients are for atoms at rest. Vzz is the tensor's principal value of largest size. A coupling is the size of eQVzz/h, for the isotope's tabulated quadrupole moment Q (Stone, IAEA, INDC(NDS)-0833, 2021). A site's number counts its element's sites in the structure's order.", "Spin–orbit coupling is left out, which can move the gradients at and beside Lu and W. In our tests it moved some heavy elements' by next to nothing, and Bi's in Bi₂Se₃ by over half.", "We haven't compared a gradient at W with measurement, so the known error doesn't cover it.", "The gradients are those of the magnetic state, whose order, uneven filling of the orbitals or slight distortion can give a site a gradient or an asymmetry that the structure's symmetry forbids. Where it makes a site's atoms differ, the largest is given. An NQR line leaves out the hyperfine field of that order, which would split it.", "The remaining notes are on the crystal's structure and ground state.", "The gap in r²SCAN+U may be too narrow, but a U on Mo or W can also open a gap in a crystal that is really a metal.", "The magnetic orders were compared without spin–orbit coupling, which is strong on W, and can change which is lowest.", "r²SCAN+U can choose the wrong magnetic order, or give one to a crystal that really has none.", "A U can give moments to a compound with one d electron that really has none, as it does the metal SrVO₃, and VO₂, whose ions really pair."], "caution": "The crystal's structure or ground state is in some doubt; see the notes after the results.", "structure": {"cell": {"a": 5.07, "b": 5.38, "c": 5.214, "beta": 96.29}, "sites": [["Lu", "2e", 0, 0.2348, 0.25], ["W", "2f", 0.5, 0.6978, 0.25], ["O", "4g", 0.2422, 0.0838, 0.6012], ["O", "4g", 0.2625, 0.4353, 0.9851]], "relaxed_in": "r²SCAN+U (U = 3 eV on W)", "starting_structure": "a calculated one from the Materials Project"}, "values": {"sites": {"Lu": {"Vzz_1e21_V_per_m2": -10.3, "asymmetry": 0.46, "isotope": "175Lu", "quadrupole_coupling_size_MHz": 869, "highest_NQR_line_MHz": 182}, "W": {"Vzz_1e21_V_per_m2": -12.6, "asymmetry": 0.38}, "O1": {"Vzz_1e21_V_per_m2": -3.1, "asymmetry": 0.78, "Vzz_axis": "at 86° to its shortest bond (to W)", "isotope": "17O", "quadrupole_coupling_size_MHz": 1.92, "highest_NQR_line_MHz": 0.526}, "O2": {"Vzz_1e21_V_per_m2": 3.5, "asymmetry": 0.61, "Vzz_axis": "at 14° to its shortest bond (to W)", "isotope": "17O", "quadrupole_coupling_size_MHz": 2.17, "highest_NQR_line_MHz": 0.612}}}, "ground_state": {"method": "r²SCAN+U", "program": "dft", "energy_above_hull_meV_per_atom": 9, "magnetic_order": "antiferromagnetic"}, "notes_on_the_results": {"notes": ["By Löwdin's projections, O1's p orbital along the axis of Vzz holds 1.71 electrons, and the two across it 1.62 each on average; O2's p orbital along the axis of Vzz holds 1.60 electrons, and the two across it 1.70 each on average. These counts move charge from anions to cations, so they compare only between sites with like neighbours, and to about 0.03 electron. In our tests an imbalance of under 0.2 electron followed the gradient poorly.", "The remaining notes are on the crystal's structure and ground state.", "Learned potentials relaxed some other structures of this formula and put them higher, and DFT didn't calculate them, so one may still be lower.", "The electrons with a U may settle in several states, and this is the lowest that a search found in this cell.", "A U works against bonds between atoms of Mo or W, and favours moments in their place: in our tests with r²SCAN, it removed the pairs of MoO₂'s measured structure, and took the real La₂Mo₂O₇ from 9 to 67 meV per atom above the hull. Here such atoms have moments and lie near enough to bond, so those moments, the structure and any gap may be false, and the crystal may seem more stable than it is."]}, "run_times": {"this_property": ["r²SCAN+U single point with electric field gradients (12 atoms, 280 k-points, spin-polarised): 43 s on 16 vCPUs (AMD EPYC).", "r²SCAN+U single point (12 atoms, 280 k-points, spin-polarised): 49 s on 16 vCPUs (AMD EPYC).", "Together these used 25 vCPU-minutes."]}}